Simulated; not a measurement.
{"formula": "La3Ir", "space_group": "Cmcm", "property": "magnetic ground state among collinear orders", "method": {"name": "r²SCAN", "program": "dft", "known_error": "On metals with no moment on V to Ni or in an f shell in our tests, it told rightly whether a magnet has a net moment or is an antiferromagnet in 4 of 7, gave moments to 7 of 18 that have no magnetic order, and made weak magnets' moments several times too large. Its competing phases and elements may have used any of our builds. Put on one zero, their energies agreed within 0.13 meV per atom in nine of ten, but about one magnetic run in fifty ended in another state."}, "notes": ["The moments are spins alone, and a site's is that within a sphere whose radius is about 0.4 of its atom's shortest bond.", "A label such as La2 counts that element's sites, in the structure's order.", "The values with spin–orbit coupling rest on a further run, with no atom moved and the spins started along c. All the others leave it out.", "The polarisation is averaged over about 0.1 eV."], "caution": "Some of these results are doubtful; see the notes after them.", "structure": {"cell": {"a": 3.965, "b": 12.541, "c": 10.279}, "sites": [["La", "4c", 0, 0.0911, 0.25], ["La", "8f", 0, 0.3557, 0.0708], ["Ir", "4c", 0, 0.7622, 0.25]], "relaxed_in": "r²SCAN", "starting_structure": "a calculated one from the Alexandria database"}, "values": {"magnetic_order": "ferromagnetic", "kind_of_order_is_decided_in_this_method": false, "net_moment_μB_per_formula_unit": 0.23, "magnetisation_T": 0.021, "site_moments_μB": {"La2": 0.07}, "spin_polarisation_at_fermi_level_percent": 4, "with_spin_orbit": {"net_spin_moment_μB_per_formula_unit": 0.15}, "without_it_on_the_same_k_points": {"net_spin_moment_μB_per_formula_unit": 0.14}, "list_of_orders": [{"order": "parallel spins", "energy_meV_per_magnetic_atom": 0}, {"order": "no moments", "energy_meV_per_magnetic_atom": 7.8}]}, "ground_state": {"method": "r²SCAN", "program": "dft", "energy_above_hull_meV_per_atom": 49}, "notes_on_the_results": {"notes": ["By their coarse meshes of k-points, the list's energies can be several meV off.", "The crystal lies 49 meV per atom above another structure of this formula, one from the Materials Project in space group Pnma.", "The magnetic order is undecided, since a rougher run with opposed spins, which are slight within the atomic spheres, ended near or below parallel spins and wasn't followed up. The values are for the lowest of the other states. DFT often gives a metal weak moments that the real one lacks, so this one's may not be real.", "No state is clearly lower than this one, of those found from nine collinear starts. The list's distances and energies, per magnetic atom, are from rougher runs with fewer k-points, on the structure relaxed from parallel spins. With the two compared states relaxed and with the full k-points, the best other state lies 4.0 meV per magnetic atom higher. One rougher run, whose opposed spins are slight within the atomic spheres, ended 1.6 meV per magnetic atom above parallel spins, and isn't counted among the other states. So parallel spins may lead by less or not at all. The atoms that count as magnetic here are 2/3 of the La.", "Its states at the Fermi level have no value with spin–orbit coupling, since the ground state and the further runs with it and without it don't all have the same net moment, which may or may not be the coupling's doing."]}}